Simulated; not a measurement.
{"formula": "Ca5Te4S", "space_group": "Immm", "property": "phonon spectrum", "method": {"name": "harmonic phonons by finite displacements in r²SCAN+rVV10", "program": "The DFT code for the forces and phonopy 4.13 for the interpolation, with our own scripts for the force constants and sums", "known_error": "In our tests of r²SCAN on insulators without moments, the highest optical frequency at Γ, without any longitudinal shift, was typically 1.3% from the measured one (91 crystals) and the entropy at 298 K 1.2% (62), with nine in ten within about 6 and 4%, but one soft polar mode was 30% too low."}, "notes": ["The force constants are from frozen waves at 5 distinct wavevectors, on a superlattice that is at least 8 Å across.", "The LO–TO splitting is from Born charges and ε∞ found by perturbation theory with r²SCAN.", "The optical frequencies at Γ are without the shift of the longitudinal modes.", "On a superlattice under 10 Å across the displacements may be off by 5% or more, since it has few of the long waves on which they rest.", "The sums over the modes are given whether or not the crystal survives to each temperature, and leave out anharmonicity and thermal expansion.", "An instability between the calculated wavevectors could be missed, as could a weak one to a uniform strain.", "The Debye temperature is that of a Debye spectrum with the same mean frequency, and can lie far from the usual one, which rests on the sound waves.", "The dispersion's lines are in the reciprocal axes of the conventional cell, and run from Γ up to the wave that doubles the primitive cell. A point with * is interpolated, which is least sure for the lowest branches, and can make a real mode imaginary. At ζ = 0 the longitudinal modes have their shift for that direction. On a superlattice under 10 Å across, a low mode with * can be off by half or more, as one was in our test of HfVGe.", "Wavevectors q are in the reciprocal axes of the conventional cell.", "The values leave out spin–orbit coupling.", "The remaining notes are on the crystal's structure and ground state.", "The gap in r²SCAN+rVV10 is typically 20 to 30% too narrow, by our tests.", "With spin–orbit coupling a gap in r²SCAN+rVV10 is usually too narrow, so it needn't be nearer the real one than the gap without."], "values": {"has_imaginary_modes": false, "highest_frequency_cm-1": 272, "optical_frequencies_at_gamma_cm-1": [55, 59, 64, 68, 78, 82, 87, 88, 92, 106, 108, 130, 131, 140, 158, 165, 181, 182, 182, 185, 190, 192, 196, 196, 200, 212, 246], "highest_longitudinal_frequency_at_gamma_cm-1": 272, "frequencies_at_zone_boundary_cm-1": {"q = (0, 0, 1)": [32, 36, 45, 50, 57, 60, 63, 63, 72, 74, 80, 95, 114, 117, 129, 140, 145, 159, 161, 182, 182, 186, 190, 191, 196, 196, 198, 203, 228, 271], "q = (0, 1/2, 1/2)": [51, 55, 56, 63, 75, 80, 89, 95, 96, 101, 111, 112, 113, 114, 131, 134, 140, 161, 162, 163, 166, 174, 183, 192, 193, 202, 223, 228, 238, 243], "q = (1/2, 0, 1/2)": [53, 61, 62, 63, 64, 69, 73, 80, 91, 93, 98, 98, 112, 134, 136, 146, 155, 166, 170, 180, 185, 185, 186, 189, 190, 192, 196, 198, 199, 237], "q = (1/2, 1/2, 0)": [69, 76, 84, 84, 85, 90, 97, 98, 99, 104, 106, 111, 115, 137, 143, 145, 160, 163, 166, 166, 173, 174, 185, 188, 190, 196, 209, 213, 217, 243]}, "dispersion_cm-1": {"(ζ, 0, 0)": {"ζ = 0": [0, 0, 0, 55, 59, 64, 68, 78, 82, 87, 88, 92, 108, 108, 130, 131, 140, 165, 168, 182, 182, 183, 185, 190, 192, 195, 200, 212, 246, 254], "ζ = 1/2*": [54, 61, 62, 64, 65, 69, 69, 87, 88, 91, 94, 101, 113, 134, 134, 147, 156, 164, 171, 180, 185, 185, 186, 189, 191, 192, 195, 199, 199, 237], "ζ = 1": [32, 36, 45, 50, 57, 60, 63, 63, 72, 74, 80, 95, 114, 117, 129, 140, 145, 159, 161, 182, 182, 186, 190, 191, 196, 196, 198, 203, 228, 271]}, "(0, ζ, 0)": {"ζ = 0": [0, 0, 0, 59, 62, 68, 78, 82, 84, 87, 88, 92, 106, 108, 130, 131, 141, 158, 165, 181, 182, 185, 189, 190, 192, 196, 200, 212, 246, 247], "ζ = 1/2*": [49, 49, 60, 70, 72, 80, 90, 91, 99, 101, 111, 111, 111, 116, 131, 136, 137, 160, 164, 164, 164, 175, 184, 193, 195, 198, 224, 227, 238, 243], "ζ = 1": [32, 36, 45, 50, 57, 60, 63, 63, 72, 74, 80, 95, 114, 117, 129, 140, 145, 159, 161, 182, 182, 186, 190, 191, 196, 196, 198, 203, 228, 271]}, "(0, 0, ζ)": {"ζ = 0": [0, 0, 0, 55, 59, 64, 68, 78, 82, 87, 88, 92, 106, 108, 130, 136, 140, 158, 165, 181, 182, 185, 190, 192, 195, 196, 200, 212, 223, 272], "ζ = 1/2*": [17, 24, 33, 48, 57, 65, 68, 70, 72, 81, 90, 91, 111, 112, 129, 140, 141, 159, 163, 181, 182, 185, 190, 192, 195, 196, 199, 207, 226, 272], "ζ = 1": [32, 36, 45, 50, 57, 60, 63, 63, 72, 74, 80, 95, 114, 117, 129, 140, 145, 159, 161, 182, 182, 186, 190, 191, 196, 196, 198, 203, 228, 271]}}, "density_of_states": {"bin_width_cm-1": 20, "percent_of_modes": [0, 1, 5, 14, 15, 9, 6, 7, 13, 17, 7, 4, 2, 0]}, "mean_frequency_cm-1": 137, "mean_frequency_by_element_cm-1": {"Ca": 162, "Te": 97, "S": 171}, "debye_temperature_of_the_mean_frequency_K": 263, "widest_gap_cm-1": 0, "zero_point_energy_meV_per_atom": 25.5, "vibrational_free_energy_meV_per_atom": {"50 K": 25, "100 K": 20, "200 K": -3, "298 K": -38, "600 K": -187, "1000 K": -444}, "vibrational_entropy_J_per_K_mol_atoms": {"50 K": 4.9, "100 K": 14.4, "200 K": 28.8, "298 K": 38.2, "600 K": 55.2, "1000 K": 67.9}, "isochoric_heat_capacity_J_per_K_mol_atoms": {"50 K": 9.4, "100 K": 18.0, "200 K": 22.8, "298 K": 23.9, "600 K": 24.7, "1000 K": 24.8}, "isochoric_specific_heat_at_298_K_J_per_g_K": 0.322, "mean_on_site_force_constant_N_per_m": {"Ca": 68, "Te": 82, "S": 59}, "rms_displacement_along_one_axis_at_298_K_Å": {"Ca": 0.114, "Te": 0.096, "S": 0.108}, "rms_displacement_along_one_axis_at_0_K_Å": {"Ca": 0.055, "Te": 0.039, "S": 0.058}, "rms_displacement_by_axis_at_298_K_Å": {"Ca": {"a": 0.107, "b": 0.128, "c": 0.106}, "Te": {"a": 0.098, "b": 0.095, "c": 0.096}, "S": {"a": 0.097, "b": 0.127, "c": 0.098}}}, "structure": {"cell": {"a": 4.369, "b": 6.245, "c": 22.054}, "sites": [["Ca", "2a", 0, 0, 0], ["Ca", "4i", 0, 0, 0.2027], ["Ca", "4i", 0, 0, 0.4117], ["Te", "4j", 0.5, 0, 0.0993], ["Te", "4j", 0.5, 0, 0.3052], ["S", "2d", 0.5, 0, 0.5]], "relaxed_in": "r²SCAN+rVV10", "starting_structure": "a calculated one from the Alexandria database"}, "ground_state": {"method": "r²SCAN+rVV10", "program": "dft", "energy_above_hull_meV_per_atom": 41, "magnetic_order": "none"}, "notes_on_the_results": {"notes": ["The zone's boundary is listed only where a wave doubles the cell. The softest mode there has 77% of its kinetic energy on Te and 23% on Ca, and moves the atoms mostly along b.", "The spectrum has no gap wider than 6 cm⁻¹."]}, "run_times": {"this_property": ["r²SCAN+rVV10 single point (10 atoms, 120 k-points): 20 s on 4 vCPUs (AMD EPYC).", "r²SCAN+rVV10 single point, 48 runs: from 10 s (10 atoms, 120 k-points) to 40 s (20 atoms, 60 k-points) on 16 vCPUs, summing to 17 min.", "r²SCAN DFPT permittivity and Born charges with their ground state (10 atoms, 64 k-points, further k-points of its own for the field's response): 39 s on 16 vCPUs (AMD EPYC).", "phonopy, phonon spectrum and thermal properties from given force constants (10 atoms): 2 s on 4 vCPUs (AMD EPYC).", "phonopy, phonon density of states from given force constants (10 atoms): 2 s on 4 vCPUs (AMD EPYC).", "phonopy, phonon dispersion from given force constants (10 atoms): 2 s on 4 vCPUs (AMD EPYC).", "Together these used 4.8 vCPU-hours."]}}